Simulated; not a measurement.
{"fragment": "Ti(CH3C(CH2)CH3)(N(CH3)2)2Cl", "formula": "TiC8H20N2Cl", "face": "Al₃Ti(110)", "about": "Part of a network of reactions for the thermal atomic layer deposition of Al3Ti on itself. The slab was cut from the crystal at rev-vdW-DF2's lattice (a = 3.833, c = 8.610 Å), and is 8.1 Å thick, with its lowest 57% of atoms held and Al outermost. In rev-vdW-DF2 it had the lowest surface energy of 23 endings of 9 low-index faces that aren't polar, each in its smallest cell, at chemical potentials midway between those of the film's equilibria with its two neighbouring solids. In rev-vdW-DF2's tests of this slab with Cl, CO and an adatom, a finer k-mesh than the energies' moved an energy of adsorption by up to 0.03 eV (1.9%), a wider cell (where the site was the same) by 0.007 eV (0.5%), and more held layers by 0.07 eV (4.5%), where the percentages are of those energies' mean size.", "method": "Plane-wave PAW DFT. rev-vdW-DF2 made the structures and vibrations, from starts that learned potentials proposed, and r²SCAN+rVV10, optB88-vdW and RPBE are single points on those structures. optB88-vdW is close kin to rev-vdW-DF2, so their agreement shows little, and RPBE has no dispersion, so it binds large fragments too weakly. A star marks what is adsorbed. Each fragment is alone in its cell on a clean face, where a film that grows is crowded and rough. Energies are electronic, with no zero-point energy unless they say so. The slab is Al88Ti24, with its lowest 64 atoms held, in a cell of 1.87 nm² by 25 Å, with a dipole correction. Its k-mesh is 2×2 shifted for structures and 2×2 shifted for energies, which are extrapolated from a Gaussian smearing of 0.2 eV. Each energy had a search for lower electronic states. rev-vdW-DF2's also tested for a magnet, and the other methods have spin only where it found one. Free molecules and solids were relaxed in rev-vdW-DF2 too, in cells and meshes of their own, and each method has one cutoff for them and the slab. Atoms count as bonded within 1.22 times the sum of their covalent radii plus 0.1 Å, and hollows of different stacking aren't told apart. Wavenumbers are with the slab held still, so by the reduced mass the stretch of a bond to one of its atoms is too low, by up to about half where that atom is much the lighter.", "search": "The learned potential PET-MAD relaxed 112 starts, which were made by docking it at random sites. It then tried 96 changes to the lowest. Another learned potential relaxed 144 more starts. DFT relaxed 2 of the proposed structures.", "known_errors": ["Against 9 binding energies of H, O and small molecules on Ru, Rh and Ir, derived from measurements, the mean absolute error was 0.33 eV (29% of the mean size) in rev-vdW-DF2, 0.49 (43%) in r²SCAN+rVV10, 0.33 (29%) in optB88-vdW and 0.29 (25%) in RPBE. In rev-vdW-DF2, all of them were too strong. RPBE's error is mostly that of NH₃ and two alkanes, which it binds too weakly or not at all. In rev-vdW-DF2, 7 differences between them of over 0.2 eV (0.61 on average) were 25% off, and 100% had the right sign. So rev-vdW-DF2 missed our pass mark (0.2 eV and 25%, with differences under 50% off and 85% right in sign). Trends between faces are barely tested. No measured case had a halogen, a precursor or a large ligand, or was on Mo or a compound.", "In all 26 whole reactions that were checked against tabulated enthalpies (of metal halides, carbonyls and RuO₄), all four methods put the way from the gaseous precursor to the film too far uphill, by a mean 1.6 to 1.9 eV a molecule (47% to 57% of the mean size). Their spread doesn't show this error, and how it's shared among the steps is unknown.", "A random 75 early fragments were searched again, about three times as hard and from another seed. In rev-vdW-DF2 that found a state over 0.1 eV lower (3% of a mean formation energy) in 6 of them, by at most 0.8 eV. The larger ones among them had had about 50 to 65 starts on PET-MAD, where later ones have 112."], "first_starts_that_became_something_else_on_PET-MAD": {"Ti(N(CH3)2)2Cl* + CH3C(CH2)CH3*": 20, "Ti(CH3C(CH2)CH3)(N(CH3)2)2* + Cl*": 18, "Ti(CH3C(CH2)CH3)(N(CH3)2)Cl* + N(CH3)2*": 3}, "formation_energy_eV": {"reaction": "Ti(solid) + 8 CH4(g) + 2 NH3(g) + HCl(g) → Ti(CH3C(CH2)CH3)(N(CH3)2)2Cl* + 9.5 H2(g)", "rev-vdW-DF2": 2.59, "r²SCAN+rVV10": 3.16, "optB88-vdW": 2.25, "RPBE": 6.71, "range": "4.46 eV, 121% of their mean size (0.91 eV without RPBE)", "signs": "agree"}, "in_rev-vdW-DF2": {"bonded": "Ti to 4 Al and 1 Ti; C to 1 Al (×2); N to 1 Al (×2); Cl to 1 Al", "bonds_to_the_slab_Å": {"Ti1–Ti(s)": [2.79], "Ti1–Al(s)": [2.79, 2.92, 2.94, 3.05], "C2–Al(s)": [2.18], "C5–Al(s)": [2.09], "N18–Al(s)": [1.97], "N27–Al(s)": [1.96], "Cl32–Al(s)": [2.44]}, "own_bonds_Å": {"Ti1–C2": 2.23, "Ti1–H4": 2.1, "C2–C5": 1.54, "C5–C6": 1.53, "C5–C10": 1.54, "Ti1–N18": 2.28, "C14–N18": 1.48, "N18–C19": 1.48, "Ti1–N27": 2.36, "C23–N27": 1.48, "N27–C28": 1.49, "Ti1–Cl32": 2.43}, "bader_charge_e": -2.34, "bader_charges_e": {"Ti1": 1.26, "C2": -0.68, "C5": -0.48, "C6": 0.01, "C10": 0.02, "C14": 0.29, "N18": -1.34, "C19": 0.3, "C23": 0.3, "N27": -1.34, "C28": 0.3, "Cl32": -0.76}, "work_function_eV": {"clean": 4.31, "with_it": 3.89}, "d_band_centre_of_the_bonded_atoms_when_clean_eV": 1.23, "largest_move_of_a_slab_atom_Å": 0.17, "poses_and_their_eV_above_it_on_the_structures_mesh": [["Ti to 4 Al and 1 Ti; C to 1 Al (×2); N to 1 Al (×2); Cl to 1 Al", 0.0], ["Ti to 5 Al; C to 1 Al (×2); N to 1 Al (×2); Cl to 1 Al", 0.43]], "structure_Å": "Ti1 0.00 0.00 1.52; C2 2.18 -0.12 1.96; H3 1.75 0.24 2.93; H4 1.75 -1.13 1.76; C5 3.70 -0.36 2.09; C6 4.40 0.90 2.63; H7 4.02 1.15 3.64; H8 5.48 0.74 2.70; H9 4.24 1.77 1.98; C10 4.02 -1.53 3.04; H11 3.54 -1.38 4.03; H12 5.10 -1.60 3.20; H13 3.69 -2.50 2.65; C14 -1.08 2.81 2.81; H15 -1.15 2.41 3.84; H16 -0.94 3.91 2.88; H17 -2.04 2.62 2.31; N18 0.05 2.21 2.08; C19 1.27 2.75 2.73; H20 1.23 3.86 2.75; H21 2.18 2.46 2.18; H22 1.36 2.39 3.77; C23 0.77 -2.94 2.81; H24 1.73 -2.86 2.28; H25 0.56 -4.02 2.92; H26 0.90 -2.51 3.82; N27 -0.32 -2.27 2.07; C28 -1.56 -2.78 2.71; H29 -1.54 -3.88 2.73; H30 -2.46 -2.48 2.15; H31 -1.66 -2.41 3.74; Cl32 -2.29 0.09 2.35; Ti(s) -0.20 0.04 -1.26; Al(s) 2.18 0.86 0.01; Al(s) -2.58 -0.68 0.05; Al(s) -0.42 -2.53 0.13; Al(s) 0.03 2.59 0.15; Al(s) 4.38 -0.82 0.17"}, "run_times": ["a search for a fragment's poses with the learned potential PET-MAD (144 atoms): 1,381 s on 16 vCPUs (AMD EPYC).", "relaxations with a learned potential, and not DFT (144 atoms): 50 s on one shared H100.", "rev-vdW-DF2 relaxation of a slab, 3 runs (112 to 144 atoms): 39 to 276 s each on 16 vCPUs (AMD EPYC, Intel Xeon).", "rev-vdW-DF2 single point on a slab, with a search for lower electronic states, 3 runs (112 to 144 atoms): 31 to 987 s each on 16 vCPUs (AMD EPYC, Intel Xeon).", "r²SCAN+rVV10 single point on a slab, with a search for lower electronic states, 2 runs (112 to 144 atoms): 118 to 267 s each on 16 vCPUs (AMD EPYC, Intel Xeon).", "optB88-vdW single point on a slab, with a search for lower electronic states, 2 runs (112 to 144 atoms): 34 to 90 s each on 16 vCPUs (AMD EPYC, Intel Xeon).", "RPBE single point on a slab, with a search for lower electronic states, 2 runs (112 to 144 atoms): 22 to 44 s each on 16 vCPUs (AMD EPYC, Intel Xeon).", "rev-vdW-DF2 force constants of an adsorbate by finite differences in the DFT code, 6 runs (144 atoms): 626 to 1,599 s each on 16 vCPUs (AMD EPYC, Intel Xeon)."]}